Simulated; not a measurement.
{"formula": "Rb2BeSiO4", "space_group": "Fddd", "property": "spin–orbit splittings at the band edges", "method": {"name": "r²SCAN with spin–orbit coupling", "program": "dft", "known_error": "In our tests on 11 semiconductors with no atom heavier than tellurium, r²SCAN's split-off energies were typically 5% under the measured ones (in Carrier and Wei, arXiv:cond-mat/0403409), while its gaps are usually too narrow, and its spin splittings have had only one test against measurement (Sakano et al., arXiv:1205.3005)."}, "notes": ["The bands, and so the gap, were made self-consistent with spin–orbit coupling, with no atom moved.", "The crystal has an inversion, which with time reversal keeps every level twofold, so no band's spins are split.", "The remaining notes are on the crystal's structure and ground state.", "The gap in r²SCAN is typically 20 to 30% too narrow, by our tests."], "caution": "The crystal's structure or ground state is in some doubt; see the notes after the results.", "values": {"r²SCAN_gap_without_the_coupling_eV": 5.14, "r²SCAN_gap_with_the_coupling_eV": 5.14, "valence_top_at": "Γ", "conduction_bottom_at": "Γ", "valence_spin_splitting_meV": 0, "valence_spin_splitting_coefficient_α_eV_Å": 0, "conduction_spin_splitting_meV": 0, "conduction_spin_splitting_coefficient_α_eV_Å": 0}, "structure": {"origin_choice": 2, "cell": {"a": 4.434, "b": 11.487, "c": 20.181}, "sites": [["Rb", "16g", 0.125, 0.125, 0.2969], ["Be", "8a", 0.125, 0.125, 0.125], ["Si", "8b", 0.125, 0.125, 0.625], ["O", "32h", 0.1221, 0.2987, 0.8332]], "relaxed_in": "r²SCAN", "starting_structure": "a calculated one from the Alexandria database"}, "ground_state": {"method": "r²SCAN", "program": "dft", "energy_above_hull_meV_per_atom": 54, "magnetic_order": "none"}, "notes_on_the_results": {"notes": ["Without the coupling, neither edge is a threefold level that lies clear of the other bands, so no split-off energy is given.", "The remaining notes are on the crystal's structure and ground state.", "The crystal lies 54 meV per atom above another structure of this formula, one from our own calculations in space group Cmc2_1."]}, "run_times": {"this_property": ["r²SCAN+SOC single point with band energies (16 atoms, 48 k-points, with a search for the band edges over many further k-points): 25 s on 16 vCPUs (Intel Xeon)."]}}